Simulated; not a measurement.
{"subject": "a clean grain boundary", "material": "Hf (hcp)", "boundary": "(30-32)[1-210] symmetric tilt boundary", "method": "Plane-wave PAW DFT in our DFT code, at 0 K, without vibrations or spin–orbit coupling. The cell is a periodic bicrystal of 64 atoms, with two equivalent boundaries about 14 Å apart. r²SCAN relaxed its atoms (to 0.01 eV/Å, from a shaken start in place of the program's test for saddles) and its third vector, with the other two held at r²SCAN's bulk lattice. The boundary's energy is the bicrystal's excess over the perfect crystal, on the same k-points in the plane. The work of separation is the energy to part one boundary into two faces in the same repeat, so it has no plastic work and no larger reconstruction. The faces are as the cut leaves them, and may keep part of the boundary. r²SCAN relaxed the faces on a coarser mesh, and their energy is on the bicrystal's. The values in PBEsol and RPBE are single points on r²SCAN's structures, scaled evenly to each method's own bulk volume. The bicrystal's mesh has 72 k-points, a Gaussian smearing of 0.15 eV is extrapolated to none, and the smooth cutoff's middle is 450 eV in r²SCAN, 450 eV in PBEsol and 450 eV in RPBE. The search for lower electronic states was on for these energies.", "search": "Potentials only proposed the structures. 3,854 trials, many with annealing, varied the grains' slide and the boundary's number of atoms, in repeats of up to 2 coincidence cells. Most ran on the learned potential NEP89, and the learned potential PET-MAD ranked the best. The first two searches, which were independent, ended on the same energy. r²SCAN relaxed 4 candidates, and this is the lowest that ended soundly, or the simplest within 0.003 J/m² plus 0.7% of it. The cut is the weakest that the potential found among 37 flat and wavy ones, with the two weakest compared in r²SCAN.", "lab_check": "This sort missed its lab check, of clean boundaries in metals. The median of three of our higher-energy boundaries stood for a polycrystal. The energies were measured hot, and ours are at 0 K. Works of separation are unchecked.", "our_tests": "These are of samples from all our crystals. Of 62 boundaries searched again, about three times as long and from other seeds, 4 fell by 3 to 5% in energy and no other by over 1%. In 30, grains 1.7 times as thick changed the energy by 1.3% on average (at most 6.5%), and the excess volume by 0.03 Å (10% of its mean). Relaxing 13 again, with no symmetry and the program's own tolerances and test for saddles, left 12 within 0.5%, while one grain of the other transformed. On six, VASP's r²SCAN was within 3% of our DFT code's in the work of separation, and in the energy within 4%, or 0.003 J/m² for a twin of 0.02.", "doubts": ["Some of these results are doubtful; see the notes after them."], "geometry": {"relation": "The upper grain is the lower one turned by 180° about the boundary's normal.", "disorientation_deg": 40, "lower_grain's_directions": {"x": "[1-210]", "y": "[10-1-3]"}, "r²SCAN_lattice_constants_A": [3.198, 3.198, 5.047], "in_series": ["symmetric tilt about [1-210], at 140° (the tilt angle, which is 0° on (0001))", "twins by 180° about the boundary's normal"]}, "boundary_energy_J_m2": {"r²SCAN": 0.783, "PBEsol": 0.721, "RPBE": 0.694}, "work_of_separation_J_m2": {"r²SCAN": 3.37, "PBEsol": 3.44, "RPBE": 2.88}, "agreement": "The methods agree on the sign of the boundary's energy, and span 11% of r²SCAN's value. The methods agree on the sign of the work of separation, and span 17% of r²SCAN's value.", "r²SCAN_plain_faces": {"about": "r²SCAN relaxed the perfect crystal's slab, 14 Å thick or more and in its smallest repeat, at the flat cut on this plane that the potential found weakest. Where the grains' planes differ, it's the mean of their two slabs. The work to those faces is the work of that cleaving less the boundary's energy.", "work_of_cleaving_the_perfect_crystal_J_m2": 4.0, "work_of_separation_to_those_faces_J_m2": 3.21}, "r²SCAN_form": {"about": "A bond joins atoms within 3.84 Å. An atom is disturbed if its nearest shells, of twelve or more atoms, lie, as a root mean square, over a tenth of the shortest bond from their places in either grain. A hole's radius is the distance from its middle to the nearest nucleus. Counts are for one boundary.", "excess_volume_A3_per_A2": 0.29, "repeat_in_coincidence_cells": 1, "repeat's_area_A2": 51.6, "the_boundary's_plane_is": "a glide plane", "disturbed_atoms_per_nm2": 23.3, "net_bonds_missing_per_nm2": 7.8, "bonds_cut_in_separation_per_nm2": 34.9, "shortest_distances_A": {"bicrystal": {"Hf–Hf": 2.84}, "bulk": {"Hf–Hf": 3.13}}, "roomiest_hole's_radius_A": {"bicrystal": 2.51, "bulk": 2.24}}, "r²SCAN_sites": {"about": "The 12 most disturbed of the boundary's unlike sites, and then the bulk's.", "columns": ["element", "height_over_the_boundary_A", "in_each_repeat", "bonds", "shortest_bond_A", "mean_bond_A", "voronoi_volume_A3"], "rows": [["Hf", 2.87, 2, 11, 3.05, 3.15, 23.3], ["Hf", 0.81, 2, 13, 3.16, 3.26, 23.7], ["Hf", 3.04, 2, 11, 2.84, 3.09, 21.4], ["Hf", 0.89, 2, 11, 3.04, 3.24, 25.0], ["Hf", 1.77, 2, 11, 3.06, 3.19, 24.3], ["Hf", 0.48, 2, 11, 2.84, 3.14, 22.7], ["Hf", 1.87, 2, 12, 3.07, 3.18, 22.4], ["Hf", 3.51, 2, 12, 3.02, 3.2, 23.1], ["Hf", 3.42, 2, 12, 3.13, 3.2, 23.1], ["Hf", 5.51, 2, 12, 3.02, 3.16, 22.2], ["Hf", 4.4, 2, 12, 3.08, 3.16, 22.3], ["Hf", 4.49, 2, 12, 3.08, 3.17, 22.5], ["Hf", "bulk", null, 12, 3.13, 3.16, 22.4]]}, "r²SCAN_other_forms": [{"repeat_in_coincidence_cells": 1, "boundary_energy_J_m2": 0.841, "excess_volume_A3_per_A2": 0.09}, {"repeat_in_coincidence_cells": 1, "boundary_energy_J_m2": 0.907, "excess_volume_A3_per_A2": 0.26}], "r²SCAN_structure": {"about": "The relaxed bicrystal, in Cartesian Å. One boundary lies at z = 14.17, and the other at about 0.", "cell": [[3.198, 0.0, 0.0], [0.0, 16.121, 0.0], [0.0, 0.0, 28.335]], "atoms": ["Hf 0.00 15.98 0.48", "Hf 1.60 2.69 0.81", "Hf 0.00 5.60 0.89", "Hf 1.60 11.74 1.77", "Hf 0.00 9.09 1.87", "Hf 1.60 14.60 2.87", "Hf 0.00 1.07 3.04", "Hf 1.60 6.75 3.42", "Hf 0.00 4.06 3.51", "Hf 1.60 9.83 4.40", "Hf 0.00 12.51 4.49", "Hf 1.60 2.08 5.51", "Hf 0.00 15.49 5.54", "Hf 0.00 7.72 6.05", "Hf 1.60 5.05 6.08", "Hf 0.00 10.75 7.01", "Hf 1.60 13.43 7.15", "Hf 0.00 3.01 8.08", "Hf 1.60 0.34 8.12", "Hf 1.60 8.69 8.63", "Hf 0.00 5.98 8.66", "Hf 1.60 11.67 9.68", "Hf 0.00 14.35 9.77", "Hf 1.60 4.00 10.66", "Hf 0.00 1.31 10.75", "Hf 1.60 6.99 11.12", "Hf 0.00 9.58 11.30", "Hf 1.60 15.09 12.29", "Hf 0.00 12.44 12.40", "Hf 1.60 2.46 13.28", "Hf 0.00 5.37 13.35", "Hf 1.60 8.20 13.69", "Hf 0.00 0.14 14.65", "Hf 1.60 13.43 14.98", "Hf 0.00 10.52 15.06", "Hf 1.60 4.38 15.94", "Hf 0.00 7.03 16.04", "Hf 1.60 1.52 17.03", "Hf 0.00 15.05 17.21", "Hf 1.60 9.37 17.59", "Hf 0.00 12.06 17.68", "Hf 1.60 6.29 18.57", "Hf 0.00 3.61 18.66", "Hf 1.60 14.05 19.68", "Hf 0.00 0.63 19.71", "Hf 0.00 8.41 20.22", "Hf 1.60 11.08 20.25", "Hf 0.00 5.37 21.18", "Hf 1.60 2.69 21.32", "Hf 0.00 13.11 22.25", "Hf 1.60 15.78 22.29", "Hf 1.60 7.43 22.79", "Hf 0.00 10.14 22.82", "Hf 1.60 4.45 23.84", "Hf 0.00 1.77 23.94", "Hf 1.60 12.12 24.83", "Hf 0.00 14.81 24.92", "Hf 1.60 9.13 25.29", "Hf 0.00 6.54 25.47", "Hf 1.60 1.03 26.46", "Hf 0.00 3.68 26.57", "Hf 1.60 13.66 27.44", "Hf 0.00 10.75 27.52", "Hf 1.60 7.92 27.86"]}, "notes_on_the_results": {"doubts": ["The grains are distorted even in their middles (an atom's neighbours lie up to 0.14 Å from their places), so the two boundaries interact. ", "Its other forms may differ from it only in their grains' thickness.", "In r²SCAN and RPBE the cleaved cell is spin-polarised."]}, "run_times": ["search for the boundary's low forms, on the learned potential NEP89 (in LAMMPS) and the learned potential PET-MAD, 2 runs: 738 to 808 s each on 16 vCPUs (AMD EPYC).", "r²SCAN relaxation of the bulk, in our DFT code (2 atoms): 24 s on 16 vCPUs (AMD EPYC).", "r²SCAN relaxation of one form of the boundary, with single points of it and of the perfect crystal, in our DFT code, 4 runs (60 to 68 atoms): 749 to 1,497 s each on 16 vCPUs (AMD EPYC, AMD EPYC 9755, Intel Xeon).", "r²SCAN single points of the bicrystal and the perfect crystal, in our DFT code (64 atoms): 1,780 s on 16 vCPUs (Intel Xeon).", "search for the weakest cut, on the learned potential PET-MAD (64 atoms): 49 s on 16 vCPUs (AMD EPYC).", "r²SCAN relaxation and single point of the cleaved cell, in our DFT code, 2 runs (64 atoms): 24,916 to 26,699 s each on 16 vCPUs (Intel Xeon).", "PBEsol relaxation of the bulk, in our DFT code (2 atoms): 19 s on 16 vCPUs (AMD EPYC).", "PBEsol single points of the bicrystal and the perfect crystal, in our DFT code (64 atoms): 24 s on one H100.", "PBEsol single point of the cleaved cell, in our DFT code (64 atoms): 50 s on one H100.", "RPBE relaxation of the bulk, in our DFT code (2 atoms): 31 s on 16 vCPUs (Intel Xeon).", "RPBE single points of the bicrystal and the perfect crystal, in our DFT code (64 atoms): 22 s on one H100.", "RPBE single point of the cleaved cell, in our DFT code (64 atoms): 93 s on one H100.", "r²SCAN single points of the bicrystal and the perfect crystal, in our DFT code, 2 runs (60 to 68 atoms): 75 to 86 s each on one H100.", "search for the perfect crystal's weakest flat cut, on the learned potential PET-MAD (34 atoms): 25 s on 8 vCPUs (AMD EPYC).", "r²SCAN relaxation and single point of the cleaved cell, in our DFT code (34 atoms): 150 s on one H100."]}